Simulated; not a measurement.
{"formula": "V3Fe", "space_group": "Pm-3n", "property": "vacancy", "of": {"defect": "Fe vacancy", "charge": 0}, "method": {"name": "r²SCAN supercell, relaxed in a fixed cell", "program": "dft", "known_error": "In 25 pure metals the vacancy's energy was 0.3 eV from the measured one on average and up to 1.1 eV off; no alloy or metallic compound was checked, and of magnetic compounds only two oxides, whose O vacancies were 0.3 and 0.9 eV too high."}, "notes": ["It is in an antiferromagnetic supercell of 64 atoms that repeats every 9.3 Å.", "In the compound the chemical potential of Fe is at most its element's, and wherever it is lower, the vacancy costs less by as much.", "The remaining notes are on the crystal's structure and ground state.", "A real form can lie above another if it is made at high pressure or temperature. DFT can also misrank two forms, as r²SCAN puts rutile above anatase, and hcp Co above bcc.", "r²SCAN puts the magnetic metals Cr, Fe and Co too low in energy beside many of their compounds, so one that has been made can seem unstable, most of all where that element is among its competing phases.", "r²SCAN can give a metal moments that are too large, or that the real one lacks, and can choose the wrong order."], "structure": {"cell": {"a": 4.64}, "sites": [["V", "6c", 0.25, 0, 0.5], ["Fe", "2a", 0, 0, 0]], "relaxed_in": "r²SCAN", "starting_structure": "a calculated one from the Materials Project"}, "values": {"formation_energy_with_its_atom_put_in_its_element_eV": 3.42, "the_same_with_no_atom_moved_eV": 3.5, "element_as": "ferromagnetic bcc Fe (space group Im-3m)", "change_of_net_moment_muB": 0.7}, "ground_state": {"method": "r²SCAN", "program": "dft", "energy_above_hull_meV_per_atom": 13, "magnetic_order": "antiferromagnetic"}, "notes_on_the_results": {"notes": ["Relaxing moves the nearest atoms: 12 V by 0.03 Å outwards.", "A learned potential (PET-OMat) gave DFT its first guess, and found no other low minimum by pushing the atoms around this vacancy.", "The remaining notes are on the crystal's structure and ground state.", "The crystal lies 13 meV per atom above another structure of this formula, one built by analogy with a form of Mn₃Fe, in space group P4/mmm."]}, "run_times": {"this_property": ["The learned potential PET-OMat, relaxations of a supercell with a vacancy (63 atoms, 1 defect position): 23 s on 16 vCPUs (Intel Xeon).", "r²SCAN relaxation in a fixed cell, 2 runs (3×3×3 k-mesh, spin-polarised, 4 steps): 68 s (64 atoms) and 72 s (63 atoms) on 16 vCPUs (AMD EPYC).", "r²SCAN single point, 3 runs (spin-polarised): from 27 s (16 atoms, 1,024 k-points) to 3.2 min (63 atoms, 256 k-points) on 16 vCPUs (AMD EPYC), summing to 4.4 min.", "r²SCAN single point (16 atoms, 108 k-points, spin-polarised): 21 s on 4 vCPUs (AMD EPYC).", "Together these used 1.9 vCPU-hours.", "Its runs, timed or not, include those on the perfect crystal, but not any shared ones behind its element's energy."]}}